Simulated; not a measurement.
{"formula": "AuAlTe2", "space_group": "P-1", "property": "orbital make-up of the electronic states", "method": {"name": "r²SCAN+rVV10, with Löwdin's projections of the states", "program": "our DFT code", "known_error": "In our tests on 61 crystals, our DFT code and VASP agreed within 0.05 eV on a centre and 1 point on a share nine times in ten, but another choice of orbitals often changes a share by 10 to 60% of itself, and typically moves a centre by 0.1 eV, or by 0.3 for an early metal's d and 0.7 for a metal's p."}, "notes": ["Our DFT code projects the states on free atoms' orbitals, made orthogonal by Löwdin's method, and our own script averages over energy, so counts and shares are approximate.", "A shell's centre is the mean energy of the middle 80% of its filled states, over all its element's atoms, and its marks are the means around their 10% and 90% points. Its count includes its share of the bonds, so a formally empty shell has one too.", "Energies are from the valence-band top, and states are counted down to −12 eV, or −17 for Al 3p, Te 5s and Te 5p. A shell may have gaps between its marks, so its centre is a mean and needn't be a level. Weight in a distant band can pull a mark far out, and the centre too.", "The shares of the highest filled and the lowest empty state are means over any states that are degenerate with them. Those within 0.3 eV can differ, since a flatter band nearby can outweigh that state.", "These states are calculated without spin–orbit coupling, which would split Au 5d and Te 5p.", "The remaining notes are on the crystal's structure and ground state.", "Without spin–orbit coupling, a narrow gap in r²SCAN+rVV10 of a compound of Sb, Te, Hg or Tl can be too wide as well as too narrow.", "With spin–orbit coupling a gap in r²SCAN+rVV10 is usually too narrow, so it needn't be nearer the real one than the gap without."], "caution": "Some of these results are doubtful; see the notes after them.", "structure": {"cell": {"a": 5.397, "b": 6.569, "c": 6.543, "alpha": 86.3, "beta": 88.56, "gamma": 89.97}, "sites": [["Au", "2i", 0.0019, 0.2695, 0.4997], ["Al", "2i", 0.5, 0.2484, 0.4999], ["Te", "2i", 0.2717, 0.0163, 0.2367], ["Te", "2i", 0.2868, 0.4828, 0.7766]], "relaxed_in": "r²SCAN+rVV10", "starting_structure": "a calculated one from the Alexandria database"}, "values": {"filled_shells": {"Au 5d": {"electrons_per_atom": 9.7, "centre_eV": -4.21, "lower_mark_eV": -5.5, "upper_mark_eV": -2.0}, "Al 3p": {"electrons_per_atom": 2.0, "centre_eV": null, "lower_mark_eV": null, "upper_mark_eV": -1.4}, "Te 5s": {"electrons_per_atom": 1.8, "centre_eV": -10.95, "lower_mark_eV": -12.2, "upper_mark_eV": -4.9}, "Te 5p": {"electrons_per_atom": 4.3, "centre_eV": -2.67, "lower_mark_eV": -5.6, "upper_mark_eV": -0.5}}, "shares_within_0.3_eV_of_the_valence_band_top_percent": {"Te 5p": 74, "Au 5d": 14, "Al 3p": 6, "Te 5s": 1, "the rest": 6}, "shares_within_0.3_eV_of_the_conduction_band_bottom_percent": {"Te 5p": 36, "Al 3p": 5, "Te 5s": 3, "Au 5d": 3, "the rest": 53}, "shares_of_the_highest_filled_state_percent": {"Te 5p": 74, "Au 5d": 13, "Al 3p": 8, "Te 5s": 1, "the rest": 5}, "shares_of_the_lowest_empty_state_percent": {"Te 5p": 29, "Au 5d": 4, "Al 3p": 1, "the rest": 66}}, "ground_state": {"method": "r²SCAN+rVV10", "program": "our DFT code", "energy_above_hull_meV_per_atom": 68, "magnetic_order": "none"}, "notes_on_the_results": {"notes": ["Part of Al 3p lies far down, among the s bands, which pull its lower mark down to −11.6 eV, and can pull its centre too, which comes out at −5.29 eV, so neither is given as a value.", "The rest of the states lies in shells that aren't named, such as most elements' outer s, or in no orbital, as between the atoms. At the conduction-band bottom it is so large that the named shells are a poor description. Most metals' empty p shells aren't projected on, so their neighbours' counts and shares take in part of that weight.", "The remaining notes are on the crystal's structure and ground state.", "Another structure of this formula, one from OQMD in space group Ibam, lies 61 meV per atom below the crystal."]}, "run_times": {"this_property": ["Our DFT code, r²SCAN+rVV10 single point with density of states (8 atoms, 80 k-points, 891-point k-mesh for the density of states): 47 s on 16 vCPUs (Intel Xeon)."]}}